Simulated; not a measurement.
{"material": "amorphous SiO₂/largely crystalline HfO₂ with an oxide layer of 50% Al and 50% Bi", "family": "dipole layers between amorphous silica and largely crystalline hafnia", "design": {"dopant": "Bi", "codopant": "Al", "share": 50}, "added_cations_1e14_per_cm2": {"Al": 3.63, "Bi": 3.63}, "method": "Learned potentials made this structure. NEP89 quenched the two films, and PET-MAD relaxed them, and then, with every mass set to 25 u, melted the middle of the stack at 5000 K, held it at 3200 K for 4.5 ps, cooled it to 1400 K in 9 ps and then to 100 K, and relaxed it. r²SCAN at 500 eV (PAW, Γ point, dipole correction) then relaxed it for up to 12 steps, towards 0.12 eV/Å. Atoms tagged 0 stayed where the potentials put them, and those tagged 2 moved as one body. The undoped stacks' and crystalline oxides' values were calculated beforehand in the DFT code, with the same PAW files. A threshold shift is the vacuum step of a blank, which is the same stack with a layer of HfO₂, less this stack's.", "check_against_measurements": "This method missed its check: for six elements, differences between mean shifts were 0.32 V off, where 0.25 was allowed and predicting no change gives 0.44. That supports a large change's direction, and not its size. The other quantities are unchecked. Measured with Al alone, in other stacks: +40 mV for each 10¹⁴/cm² (Suarez-Segovia et al., IEEE Electron Device Letters), and +0.12 V for 0.56 nm of its oxide (Zheng et al., IEEE Transactions on Electron Devices, 2022). No measured shift was compared for Bi.", "limits": "There is no silicon channel, gate metal or fixed charge, and the layer was put at the interface by hand. The potentials have no explicit long-range electrostatics. PET-MAD's energies favour large dipoles more than r²SCAN's do, so it probably exaggerates differences between layers. The slab's free faces can set its gap. The melt's height is fixed by an assumed volume for each oxide, which the added thickness mostly repeats.", "note": "This is one small glass. Its step scatters from glass to glass by 0.6 to 1.2 V, depending on the layer, so only the mean of many is a prediction. A state's shares are as the DFT code divides it among the atoms, and another division would give other shares.", "zero_of_the_shifts": "The blank only adds HfO₂ to HfO₂, which should shift nothing, yet its vacuum step lies 0.26 ± 0.05 V from that of the stack with no layer, for an unknown cause. So the zero of these shifts is unsure by about that much, and those from the blank were mostly more negative than the measured ones.", "threshold_shift_of_all_cells_V": {"mean": -0.333, "standard_error": 0.073, "cells": 126, "mean_from_the_stack_with_no_layer": -0.07}, "r2SCAN": {"vacuum_step_hafnia_less_silica_eV": -2.195, "slab_gap_eV": 4.036, "highest_filled_state_shares": {"O": 0.9, "Si": 0.03, "Hf": 0.0, "Bi": 0.06, "Al": 0.0}, "lowest_empty_state_shares": {"O": 0.41, "Si": 0.0, "Hf": 0.26, "Bi": 0.31, "Al": 0.01}, "threshold_shift_V": 0.778, "largest_force_left_eV_per_angstrom": 0.09, "dopants": {"Al": {"effective_coordination_number": 4.09, "oxygen_bond_angstrom": 1.788, "share_of_its_oxygens_on_Si": 0.43, "share_of_its_oxygens_on_Hf": 0.57}, "Bi": {"effective_coordination_number": 3.49, "oxygen_bond_angstrom": 2.178, "share_of_its_oxygens_on_Si": 0.64, "share_of_its_oxygens_on_Hf": 0.29}}, "Si_O_Si_bridges": 40, "oxygens_on_one_Si": 16, "O_O_bonds": 0}, "structure_from_the_learned_potentials": {"cell_angstrom": [10.5, 10.5, 29.0], "elements": "O O O O O O Si O O O O O Si Si O O Si O O Si O O Si Si O O O Si O Si Si O O O O O Si O O O Si O O Si Si Si O Si Si Si Si Si O O Si Si O O O O O Si O O Si O O O O O O O Hf O Hf Hf O Hf Hf Hf O Hf O O O O O O O Hf Hf O Hf Hf O O O O Hf O O O Hf O O O O Hf O O O O O Hf O O O Hf Hf Hf O Hf O O O Hf Hf O O O O O O O O O O Hf Hf O O O Hf O Bi O Bi O O O Al O O Bi O Al O O Al O Bi Al O O", "tags": "11011101000011110100001111110101011001101010001011111001111110011000000121112121222212212121211121221121211211122111211112222122112212222121112211111111111111111111", "positions_angstrom": [[9.179, 3.328, 10.856], [10.118, 9.517, 10.557], [5.738, 10.232, 6.164], [0.403, 7.454, 11.836], [1.829, 6.508, 13.808], [4.582, 2.73, 9.388], [6.43, 6.566, 7.392], [9.724, 6.259, 13.804], [1.25, 0.537, 7.277], [0.655, 1.933, 5.157], [3.642, 8.702, 6.602], [6.142, 5.999, 8.914], [9.784, 3.749, 12.295], [5.032, 6.683, 9.892], [10.044, 1.356, 8.951], [7.857, 8.892, 11.819], [0.728, 7.141, 7.793], [2.173, 1.813, 9.371], [9.621, 7.134, 5.246], [8.644, 1.46, 8.131], [10.139, 5.967, 7.551], [3.02, 0.403, 5.484], [0.507, 6.264, 12.877], [4.458, 0.325, 14.225], [7.3, 5.998, 14.692], [8.289, 0.867, 11.157], [8.418, 4.186, 13.107], [9.012, 9.993, 11.656], [0.461, 9.756, 5.051], [6.675, 7.828, 12.0], [0.999, 1.764, 8.314], [4.416, 5.55, 10.838], [2.16, 6.698, 7.141], [0.97, 7.498, 9.341], [6.559, 2.762, 11.352], [4.944, 6.432, 6.678], [1.363, 0.512, 5.661], [7.657, 2.394, 8.994], [1.858, 0.828, 12.412], [7.773, 0.113, 7.905], [3.759, 1.36, 9.301], [8.379, 9.39, 5.735], [0.464, 4.841, 12.094], [7.14, 9.61, 6.792], [4.124, 10.233, 6.542], [3.674, 7.267, 7.313], [4.03, 9.43, 17.655], [10.28, 2.947, 6.142], [0.821, 8.423, 10.643], [7.203, 5.268, 13.223], [2.948, 10.34, 11.784], [7.916, 2.348, 10.572], [4.728, 1.83, 13.716], [0.056, 8.493, 7.198], [9.87, 8.713, 5.745], [2.958, 9.562, 16.457], [3.895, 9.878, 13.036], [2.238, 9.111, 11.003], [5.891, 8.004, 13.382], [5.916, 4.273, 13.28], [1.532, 10.075, 17.031], [9.252, 5.818, 6.194], [8.962, 2.128, 6.68], [7.292, 6.308, 12.007], [1.693, 7.07, 15.319], [9.746, 4.379, 5.55], [3.961, 7.389, 8.908], [6.796, 8.162, 7.455], [7.65, 5.815, 6.6], [4.055, 0.388, 8.035], [0.745, 3.134, 7.457], [3.948, 0.562, 10.715], [5.234, 6.628, 22.418], [1.752, 6.804, 20.273], [5.237, 0.264, 18.637], [8.908, 5.589, 18.664], [5.233, 2.744, 23.892], [6.959, 8.119, 19.843], [3.483, 4.04, 23.522], [9.87, 9.75, 15.917], [1.734, 2.744, 23.894], [6.985, 9.291, 23.519], [10.484, 0.261, 22.133], [6.983, 2.79, 21.937], [8.528, 0.756, 16.471], [5.236, 7.996, 23.889], [5.233, 10.436, 23.944], [10.294, 1.591, 18.226], [3.481, 2.789, 21.937], [1.719, 5.816, 18.346], [3.484, 9.29, 23.519], [1.706, 9.358, 19.792], [6.981, 4.04, 23.522], [10.38, 2.838, 19.836], [5.095, 9.422, 20.081], [0.283, 4.364, 18.632], [3.484, 0.262, 22.13], [6.861, 1.58, 18.244], [8.731, 6.626, 22.42], [10.487, 8.04, 21.933], [3.686, 1.572, 18.229], [7.195, 3.228, 15.522], [10.484, 9.288, 23.521], [1.744, 2.133, 20.239], [3.485, 5.512, 22.132], [9.802, 9.326, 17.859], [5.306, 1.603, 20.287], [1.733, 6.626, 22.417], [8.315, 8.49, 15.344], [10.475, 6.905, 18.374], [8.714, 4.162, 20.184], [8.734, 7.995, 23.89], [8.733, 10.437, 23.949], [7.08, 3.015, 19.824], [1.76, 5.863, 16.364], [6.905, 9.517, 18.285], [10.484, 2.788, 21.94], [8.592, 0.199, 18.624], [10.491, 8.335, 19.795], [3.617, 2.82, 19.785], [8.682, 1.585, 20.234], [5.235, 1.377, 22.419], [3.485, 8.039, 21.935], [1.733, 5.186, 23.945], [5.233, 5.186, 23.946], [5.018, 5.687, 18.532], [1.733, 1.376, 22.421], [8.735, 2.745, 23.894], [6.992, 6.549, 18.551], [7.816, 3.818, 17.871], [8.73, 5.186, 23.948], [6.982, 5.512, 22.132], [3.159, 4.427, 18.707], [6.987, 8.04, 21.934], [1.733, 7.994, 23.888], [6.986, 0.264, 22.131], [1.734, 10.435, 23.947], [3.368, 8.297, 19.849], [10.482, 4.04, 23.523], [5.424, 4.096, 19.728], [5.189, 6.911, 20.295], [8.763, 6.9, 20.296], [8.735, 1.377, 22.422], [10.481, 5.512, 22.134], [6.175, 8.246, 15.383], [5.667, 7.906, 10.749], [1.525, 1.694, 16.852], [10.3, 2.548, 13.17], [3.456, 6.99, 18.291], [5.574, 5.28, 16.731], [9.096, 6.867, 15.258], [3.356, 0.308, 15.46], [0.251, 7.866, 15.536], [6.82, 2.265, 13.58], [8.751, 5.775, 16.604], [0.443, 0.994, 13.367], [0.483, 0.794, 15.128], [5.83, 10.309, 14.937], [7.744, 2.299, 16.852], [9.72, 10.249, 13.096], [4.458, 3.556, 11.369], [7.184, 4.906, 16.193], [2.857, 8.193, 15.605], [8.724, 9.391, 20.147]]}, "structure_after_r2SCAN": {"cell_angstrom": [10.5, 10.5, 29.0], "elements": "O O O O O O Si O O O O O Si Si O O Si O O Si O O Si Si O O O Si O Si Si O O O O O Si O O O Si O O Si Si Si O Si Si Si Si Si O O Si Si O O O O O Si O O Si O O O O O O O Hf O Hf Hf O Hf Hf Hf O Hf O O O O O O O Hf Hf O Hf Hf O O O O Hf O O O Hf O O O O Hf O O O O O Hf O O O Hf Hf Hf O Hf O O O Hf Hf O O O O O O O O O O Hf Hf O O O Hf O Bi O Bi O O O Al O O Bi O Al O O Al O Bi Al O O", "tags": "11011101000011110100001111110101011001101010001011111001111110011000000121112121222212212121211121221121211211122111211112222122112212222121112211111111111111111111", "positions_angstrom": [[9.248, 3.105, 11.189], [10.074, 9.29, 10.727], [5.738, 10.232, 6.164], [0.62, 7.234, 11.945], [1.709, 6.362, 14.182], [4.662, 2.617, 9.454], [6.43, 6.566, 7.392], [9.614, 6.429, 13.959], [1.25, 0.537, 7.277], [0.655, 1.933, 5.157], [3.642, 8.702, 6.602], [6.142, 5.999, 8.914], [9.804, 3.57, 12.634], [5.002, 6.618, 9.898], [10.057, 1.323, 8.945], [7.806, 8.737, 11.976], [0.728, 7.141, 7.793], [2.19, 1.854, 9.348], [9.621, 7.134, 5.246], [8.644, 1.46, 8.131], [10.139, 5.967, 7.551], [3.02, 0.403, 5.484], [0.458, 6.202, 13.134], [4.423, 0.223, 14.282], [7.308, 5.872, 14.981], [8.254, 0.673, 11.2], [8.462, 4.097, 13.426], [8.969, 9.832, 11.788], [0.461, 9.756, 5.051], [6.631, 7.667, 12.153], [0.999, 1.764, 8.314], [4.382, 5.41, 10.752], [2.16, 6.698, 7.141], [0.937, 7.436, 9.366], [6.63, 2.666, 11.525], [4.944, 6.432, 6.678], [1.363, 0.512, 5.661], [7.754, 2.368, 9.138], [1.784, 0.645, 12.621], [7.773, 0.113, 7.905], [3.743, 1.31, 9.332], [8.379, 9.39, 5.735], [0.426, 4.715, 12.486], [7.14, 9.61, 6.792], [4.124, 10.233, 6.542], [3.674, 7.267, 7.313], [4.326, 9.448, 17.575], [10.28, 2.947, 6.142], [0.833, 8.265, 10.739], [7.232, 5.167, 13.484], [2.888, 10.261, 11.864], [7.974, 2.204, 10.725], [4.695, 1.747, 13.834], [0.056, 8.493, 7.198], [9.87, 8.713, 5.745], [3.048, 9.474, 16.597], [3.923, 9.8, 13.049], [2.219, 9.043, 11.042], [5.855, 7.836, 13.55], [5.946, 4.174, 13.543], [1.689, 9.928, 17.371], [9.252, 5.818, 6.194], [8.962, 2.128, 6.68], [7.269, 6.155, 12.223], [1.656, 6.929, 15.69], [9.746, 4.379, 5.55], [3.961, 7.389, 8.908], [6.796, 8.162, 7.455], [7.65, 5.815, 6.6], [4.055, 0.388, 8.035], [0.745, 3.134, 7.457], [3.825, 0.544, 10.776], [5.224, 6.473, 22.874], [1.73, 6.615, 20.722], [5.209, 0.108, 18.977], [8.894, 5.424, 19.039], [5.223, 2.589, 24.347], [6.959, 7.957, 20.282], [3.473, 3.885, 23.977], [9.844, 9.571, 16.351], [1.724, 2.589, 24.35], [6.975, 9.136, 23.975], [10.474, 0.106, 22.589], [6.973, 2.635, 22.393], [8.536, 0.614, 16.938], [5.226, 7.841, 24.345], [5.223, 10.281, 24.399], [10.369, 1.437, 18.667], [3.471, 2.634, 22.392], [1.717, 5.683, 18.746], [3.474, 9.135, 23.975], [1.686, 9.184, 20.234], [6.971, 3.885, 23.977], [10.383, 2.7, 20.265], [4.974, 9.251, 20.379], [0.298, 4.225, 19.065], [3.474, 0.107, 22.586], [6.822, 1.436, 18.645], [8.721, 6.471, 22.875], [10.477, 7.886, 22.389], [3.619, 1.424, 18.65], [7.174, 3.071, 15.885], [10.474, 9.133, 23.976], [1.742, 2.016, 20.71], [3.475, 5.358, 22.588], [9.864, 9.214, 18.313], [5.284, 1.442, 20.719], [1.723, 6.471, 22.873], [8.278, 8.381, 15.727], [10.458, 6.752, 18.791], [8.697, 4.024, 20.607], [8.724, 7.84, 24.346], [8.723, 10.282, 24.404], [7.076, 2.855, 20.247], [1.784, 5.75, 16.77], [6.93, 9.379, 18.777], [10.474, 2.633, 22.395], [8.599, 0.053, 19.066], [10.461, 8.168, 20.23], [3.616, 2.665, 20.214], [8.684, 1.435, 20.667], [5.225, 1.222, 22.875], [3.475, 7.884, 22.39], [1.723, 5.031, 24.4], [5.223, 5.031, 24.402], [5.017, 5.548, 18.944], [1.723, 1.221, 22.877], [8.725, 2.59, 24.35], [6.993, 6.412, 18.99], [7.886, 3.618, 18.293], [8.72, 5.031, 24.403], [6.972, 5.357, 22.588], [3.161, 4.308, 19.157], [6.977, 7.886, 22.39], [1.723, 7.84, 24.344], [6.976, 0.109, 22.587], [1.724, 10.28, 24.403], [3.308, 8.089, 20.355], [10.472, 3.885, 23.979], [5.435, 3.943, 20.118], [5.189, 6.737, 20.753], [8.757, 6.736, 20.73], [8.725, 1.222, 22.878], [10.471, 5.357, 22.589], [6.109, 8.191, 15.542], [5.634, 7.737, 10.889], [1.508, 1.519, 17.214], [10.322, 2.399, 13.557], [3.46, 6.905, 18.717], [5.61, 5.136, 17.16], [9.036, 6.744, 15.547], [3.283, 0.151, 15.482], [0.208, 7.693, 15.951], [6.781, 2.194, 13.811], [8.722, 5.637, 16.937], [0.395, 0.792, 13.642], [0.434, 0.519, 15.434], [5.816, 10.217, 14.975], [7.707, 2.155, 17.24], [9.644, 10.143, 13.223], [4.533, 3.447, 11.392], [7.166, 4.772, 16.481], [2.849, 8.038, 15.879], [8.731, 9.241, 20.6]]}, "run_times": ["melt and quench of 2 cells with the learned potential PET-MAD, 64 runs (164 atoms): 3,528 to 5,524 s each on 4 vCPUs (AMD EPYC).", "r²SCAN relaxation, 128 runs (164 atoms): 132 to 892 s each on 16 vCPUs (AMD EPYC, Intel Xeon).", "HSE06 single point, 4 runs (164 atoms): 434 to 742 s each on 16 vCPUs (AMD EPYC, Intel Xeon)."]}